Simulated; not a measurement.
{"film": "amorphous In–Ga oxide (In:Ga = 1:2)", "defect": "two H in an oxygen vacancy", "method": "Plane-wave PAW DFT in VASP 6.6.1, with the potentials In_d, Ga_d_GW, Zn, O and H, at 450 eV, in a periodic amorphous cell of about 72 metal atoms, made self-consistent at the one k-point (¼, ¼, ¼). Each run begins with a rough one in PBEsol, which in a charged cell gives a BRMIX warning, as it starts from neutral atoms. Every run is a single point at a structure that r²SCAN relaxed in our DFT code, in a cell that a learned potential had quenched. A defect's structure is a minimum from a search about one site. It needn't be the lowest there, nor its charge the stable one. The cell has one defect for about 100 O, and a uniform background cancels any charge. Its O are matched to the perfect film's by the least movement, which also names any vacant site, and a distance from the defect is from the nearest of that site and its H. r²SCAN and LAK are meta-GGAs, and HSE06 is a screened hybrid. A quadrupole coupling, as NMR sees it, is C_Q = eQV_zz/h, where V_zz is the largest principal value in size of the electric field gradient at the nucleus, with the atoms at rest and no spin. η is that tensor's asymmetry, from 0 to 1, and near 1 the sign of C_Q means little. Q is 2.85783 for ²H, −25.58 for ¹⁷O, 772 for ¹¹⁵In, 107 for ⁷¹Ga and 122 for ⁶⁷Zn, in mb (Pyykkö, Mol. Phys. 116, 1328, 2018), the last good to 8%. The cores are frozen, so their polarisation is left out. The atoms described are any H, any hydroxyl's O, the nearest metal to any H on metal and, where electrons are trapped, the nearby metal or pair of metals whose spheres gain most s electrons in r²SCAN. Beside an H, those must also match the metals that hold the electrons in our DFT code. If that leaves no O or no metal, the most changed one is added, which is that within 4 Å whose 1s level the defect moves most, up or down. In, Ga and Zn count as bonded to O within 2.65, 2.35 and 2.5 Å, and to H within 2.45, 2.2 and 2.25, and H to O within 1.3.", "film's_making": "The film is modelled by 8 cubic, periodic and stoichiometric cells of 180 atoms, with no surface and no hydrogen of their own. A learned potential cooled each from a melt, at 10 K/ps from 1,900 to 700 K, at no pressure. r²SCAN relaxed the cells to zero pressure, though a cube keeps a shear stress of about 1 GPa, and aged them: it put a vacancy (neutral, and +2) or a proton at each O, or a hydride beside each metal atom, relaxed, undid that and relaxed again, and kept any form that was over 0.04 eV lower with no O–O or metal–metal bond. A wider search can still find lower ones. A sputtered or ALD film isn't made so, and its structure may differ.", "known_errors": "Against PySCF's r²SCAN with all electrons in 11 small molecules, the gradients at In, Ga and Zn were on average 10 to 12% too small with the usual potentials, and 2 to 4% with semicore ones, which free the next s and p shells. With either they were about 4% too small at O, and 3% too large at H. In four cells of amorphous InGaZnO₄, semicore potentials raised In's by 10%, Ga's by 9% and Zn's by 4%. No value here is corrected for that. In five defects' cells with the usual potentials, a cutoff of 600 eV or four k-points moved an element's in r²SCAN by under 1% on average. No larger cell was tried, and no second code has repeated a film.", "lab_check": "Against seven measured couplings of Zn, Ga and O in crystalline oxides and hydroxides, r²SCAN's median miss was 20%, which misses our bar of 15%, LAK's 20% and HSE06's 18%. r²SCAN's were 20 to 26% too small at three Ga, 43% at the one Zn, and up to 17% too large at three O. With semicore potentials, which we tried afterwards, its median miss was 18%. We found none at In or H, or in a film.", "series": "Quadrupole couplings: pairs of H in oxygen vacancies in amorphous In–Ga oxide (In:Ga = 1:2)", "cell": {"name": "cell 3, site 164", "atoms_with_no_defect": "In24 Ga48 O108", "side_Å": 12.97, "film's_density_g/cm³": 5.82}, "charge": "0", "hydrogen_is": "two H on metals", "metals_about_the_vacant_site_in_the_perfect_film": "InGa2", "atoms_within_4_Å_of_the_defect_or_described_below,_by_their_numbers_in_this_cell,_xyz_in_Å": "the vacant site: -0.69 0.64 -0.25; H 179: 0.00 0.00 0.00; H 180: -1.46 1.12 -0.88; Ga 69: -1.25 2.67 -0.76; Ga 49: 0.68 1.00 1.16; In 1: 0.42 -0.70 -1.74; O 122: 0.30 2.64 0.47; O 82: -0.39 -0.14 2.35; O 171: -3.28 2.71 -1.01; O 98: 2.21 -0.40 1.07; O 129: 2.00 0.60 -1.46; O 93: 0.66 -2.59 -0.28; O 115: -0.61 3.22 -2.46; In 11: 0.73 -2.01 1.77; O 107: -1.45 -1.68 -1.70; Ga 60: -2.24 -0.68 1.67; O 145: -2.85 1.17 1.69; O 104: -0.46 0.20 -3.48; Ga 38: -4.03 2.03 0.52; O 125: -1.34 -2.38 1.43; Ga 68: -1.22 -2.85 -0.35; Ga 71: -0.53 1.97 -3.81; O 143: -3.77 0.03 -3.02; O 117: -1.77 4.22 0.46; O 162: -3.48 -1.36 0.38; Ga 35: 3.41 -0.01 -0.42; O 128: 1.70 1.40 2.89; In 8: -2.14 -1.26 -3.57; In 23: -4.62 -0.75 -1.26; O 168: 1.56 -2.11 -2.82; Ga 42: -4.26 3.34 -2.39; O 86: -5.32 0.92 -0.11", "nuclei": [{"nucleus": "²H of atom 179", "is": "an H on metal", "neighbours_(and_how_many_O_each_metal_has)": "Ga at 1.68 Å (4 O), In at 1.92 Å (5 O); nearest O at 2.38 and 2.49 Å; H at 2.04 Å", "C_Q_MHz": {"r²SCAN": 0.071, "LAK": 0.073, "HSE06": 0.073}, "η": {"r²SCAN": 0.2, "LAK": 0.2, "HSE06": 0.21}}, {"nucleus": "²H of atom 180", "is": "an H on metal", "neighbours_(and_how_many_O_each_metal_has)": "Ga at 1.57 Å (4 O); nearest O at 2.42 and 2.69 Å; H at 2.04 Å", "C_Q_MHz": {"r²SCAN": 0.072, "LAK": 0.075, "HSE06": 0.073}, "η": {"r²SCAN": 0.07, "LAK": 0.07, "HSE06": 0.07}}, {"nucleus": "¹⁷O of atom 171", "is": "the most changed O within 4 Å", "neighbours_(and_how_many_O_each_metal_has)": "Ga at 1.81 Å (4 O), Ga at 1.83 Å (4 O), Ga at 2.04 Å (4 O)", "from_the_defect_Å": 2.42, "in_the_perfect_film": "Ga at 1.86 Å (4 O), Ga at 1.86 Å (4 O), Ga at 1.97 Å (5 O)", "moved_from_there_Å": 0.48, "in_the_perfect_film_in_r²SCAN": {"C_Q_MHz": 6.13, "η": 0.26}, "C_Q_MHz": {"r²SCAN": 5.91, "LAK": 5.61, "HSE06": 6.09}, "η": {"r²SCAN": 0.63, "LAK": 0.64, "HSE06": 0.64}}, {"nucleus": "⁷¹Ga of atom 49", "is": "the nearest metal to an H on metal", "neighbours": "O at 1.83, 1.96, 2.05 and 2.07 Å; H at 1.68 Å; nearest metal Ga at 2.94 Å", "from_the_defect_Å": 1.68, "in_the_perfect_film": "O at 1.85, 1.94, 1.94, 2.03 and 2.11 Å; nearest metal Ga at 2.86 Å", "moved_from_there_Å": 0.11, "in_the_perfect_film_in_r²SCAN": {"C_Q_MHz": 24.6, "η": 0.71}, "C_Q_MHz": {"r²SCAN": 25.2, "LAK": 25.4, "HSE06": 25.9}, "η": {"r²SCAN": 0.58, "LAK": 0.57, "HSE06": 0.61}}, {"nucleus": "⁷¹Ga of atom 69", "is": "the nearest metal to an H on metal", "neighbours": "O at 1.90, 1.98, 2.04 and 2.04 Å; H at 1.57 Å; nearest metal Ga at 3.12 Å", "from_the_defect_Å": 1.57, "in_the_perfect_film": "O at 1.87, 1.94, 1.97, 1.97 and 2.12 Å; nearest metal Ga at 2.86 Å", "moved_from_there_Å": 0.24, "in_the_perfect_film_in_r²SCAN": {"C_Q_MHz": -12.6, "η": 0.69}, "C_Q_MHz": {"r²SCAN": -20.9, "LAK": -21.1, "HSE06": -21.5}, "η": {"r²SCAN": 0.39, "LAK": 0.39, "HSE06": 0.39}}], "other_atoms_within_4_Å": {"columns": "the atom (and its neighbours), its distance from the defect in Å, C_Q in MHz in the perfect film in r²SCAN, the same here in r²SCAN, LAK and HSE06, and η here in r²SCAN", "rows": ["In 1 (5 O and 1 H, was 6 O) 1.92 -166 -179 -179 -189 0.91", "O 122 (InGa2) 2.35 4.30 4.89 4.54 5.11 0.91", "O 82 (InGa3) 2.38 1.45 1.96 1.92 1.93 0.80", "O 98 (InGa3) 2.49 1.97 1.52 1.36 1.63 0.72", "O 129 (In2Ga) 2.55 4.95 4.77 4.43 4.98 0.47", "O 93 (In3Ga) 2.69 1.30 2.17 2.04 2.28 0.69", "O 115 (InGa2) 2.77 5.19 4.73 4.45 4.94 0.69", "In 11 (6 O) 2.77 -228 -202 -199 -214 0.54", "O 107 (In2Ga) 2.79 -4.90 4.66 4.29 4.90 0.89", "Ga 60 (5 O) 2.81 15.5 10.7 10.7 11.0 0.63", "O 145 (InGa2) 2.92 5.30 5.52 5.13 5.79 0.02", "O 104 (In2Ga) 2.94 3.90 4.23 3.85 4.48 0.87", "Ga 38 (4 O) 3.06 -14.4 20.4 20.2 21.0 0.26", "O 125 (InGa2) 3.08 2.17 2.14 2.06 2.19 0.91", "Ga 68 (4 O) 3.13 30.6 25.7 25.8 26.4 0.45", "Ga 71 (4 O) 3.19 22.4 21.1 21.2 22.1 0.91", "O 143 (In3) 3.33 5.01 4.94 4.59 5.19 0.25", "O 117 (InGa2) 3.39 4.44 4.79 4.43 5.01 0.68", "O 162 (In2Ga) 3.43 4.65 4.67 4.44 4.85 0.33", "Ga 35 (5 O) 3.43 -23.4 -22.3 -22.5 -23.2 0.92", "O 128 (InGa3) 3.64 1.60 1.18 1.12 1.18 0.34", "In 8 (5 O) 3.65 339 323 322 338 0.79", "In 23 (6 O, was 5 O) 3.69 272 287 283 301 0.56", "O 168 (In2Ga) 3.85 5.56 5.66 5.34 5.87 0.30", "Ga 42 (4 O) 3.88 6.6 11.2 11.2 11.5 0.67", "O 86 (InGa2) 3.94 4.35 4.34 4.07 4.50 0.48"]}, "run_times": ["r²SCAN ground state, with core levels and field gradients, in VASP, 2 runs (180 to 181 atoms): 830 to 1,068 s each on 16 vCPUs (AMD EPYC, Intel Xeon).", "LAK ground state, with core levels and field gradients, in VASP (181 atoms): 874 s on 16 vCPUs (AMD EPYC).", "HSE06 ground state, with core levels and field gradients, in VASP (181 atoms): 3,077 s on 16 vCPUs (AMD EPYC)."]}